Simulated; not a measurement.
{"formula": "NiS", "space_group": "P6_3/mmc", "property": "effective masses", "method": {"name": "r²SCAN without spin–orbit coupling or phonons, as the bare bands' conductivity masses, averaged over each edge's carriers at 300 K", "program": "The DFT code and BoltzTraP2 26.3.1", "known_error": "We have no test on magnets, whose masses depend strongly on the functional."}, "notes": ["A carrier's mass is the harmonic mean over directions.", "The distance to the next band is the least at one k-point, among the states within 0.1 eV of the edge.", "The moments are held in their order, which a real crystal may have lost at 300 K. Another order, even of nearly the same energy, can halve or double a heavy mass.", "Coordinates of k are in the reciprocal axes of the conventional cell.", "The remaining notes are on the crystal's structure and ground state.", "r²SCAN's large moments can open a gap in a chalcogenide or pnictide of Fe, Co or Ni that is really a metal, as FeSe is, though a real gap may also be over twice as wide.", "r²SCAN can choose the wrong magnetic order, or give one to a crystal that really has none."], "caution": "Some of these results are doubtful; see the notes after them.", "values": {"electron_mass_mₑ": 0.77, "electron_masses_by_direction_mₑ": {"in the ab plane": 0.73, "along c": 0.87}, "electron_density_of_states_mass_mₑ": 2.9, "effective_density_of_conduction_states_at_300_K_per_cm3": 1.3e+20, "conduction_bottom_at": "near k = (0.25, 0, 0.4)", "distance_to_the_next_conduction_band_of_its_spin_eV": 0.12, "hole_mass_mₑ": 0.85, "hole_masses_by_direction_mₑ": {"in the ab plane": 1.2, "along c": 0.54}, "hole_density_of_states_mass_mₑ": 1.6, "effective_density_of_valence_states_at_300_K_per_cm3": 5e+19, "valence_top_at": "A", "distance_to_the_next_valence_band_of_its_spin_eV": 0.0}, "structure": {"cell": {"a": 3.466, "c": 5.395}, "sites": [["Ni", "2a", 0, 0, 0], ["S", "2c", "1/3", "2/3", 0.25]], "relaxed_in": "r²SCAN", "starting_structure": "a measured one from the Crystallography Open Database"}, "ground_state": {"method": "r²SCAN", "program": "dft", "energy_above_hull_meV_per_atom": 0, "magnetic_order": "antiferromagnetic"}, "notes_on_the_results": {"notes": ["Two bands of one spin meet at the valence top.", "The gap of these bands, 0.67 eV, is well under HSE06's, 2.16, but HSE06 can overstate the gaps of such compounds, so either may be the nearer."]}, "run_times": {"this_property": ["r²SCAN single point with band energies, 6 runs (4 atoms, 847 k-points, spin-polarised): from 10 s (bands at 1 k-point) to 17 s (bands at 320 k-points) on 4 vCPUs (AMD EPYC), summing to 85 s.", "BoltzTraP2, band interpolation and Boltzmann transport (4 atoms, 8 bands, 650 irreducible k-points): 19 s on 4 vCPUs (Intel Xeon).", "Together these used 6.9 vCPU-minutes."]}}